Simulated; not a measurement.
{"formula": "Sn3O4", "space_group": "P2_1/c", "property": "point defect", "of": {"defect": "C on O's site", "site": ["O", "4e", 0.2313, 0.6802, 0.5028]}, "method": {"name": "r²SCAN+rVV10 supercell at one k-point, searched from several starting structures in PBEsol, relaxed in VASP, given its energies by single points in our DFT code, corrected for its size, and set against HSE06's band edges, with VASP's changes of energy in a larger supercell of 112 atoms", "program": "VASP 6.6.1 for the supercells' structures, with our DFT code for their energies, our DFT code for the band edges and the permittivity, and pydefect 0.10.1 for the correction", "known_error": "Twenty-four acceptors' levels were 0.26 eV from measured ones on average, and mostly too deep; formation energies were 0.5 eV off for Schottky and Frenkel pairs, nearly all in halides, and a like calculation of neutral oxygen vacancies was 0.8 eV off; those tests had no larger supercell, with which 21 acceptors' error fell from 0.22 to 0.16 eV. All those tests but the oxygen vacancies' had VASP's energies for the supercells, and not our DFT code's. The cells weren't relaxed again in our DFT code, which would usually change the energies only slightly."}, "notes": ["O₂ is taken as no richer than at 1000 K and 1 bar, and all else is at 0 K.", "The remaining notes are on the crystal's structure and ground state.", "The gap in r²SCAN+rVV10 is typically 20 to 30% too narrow, by our tests."], "caution": "Some of these results are doubtful; see the notes after them.", "values": {"host_band_gap_eV": 2.49, "stable_charges": null, "transition_levels": [{"charges": "+4/+2", "above_valence_band_eV": 0.33, "below_conduction_band_eV": 2.16}, {"charges": "+2/+1", "above_valence_band_eV": 0.36, "below_conduction_band_eV": 2.13}, {"charges": "+1/0", "above_valence_band_eV": null, "below_conduction_band_eV": null}, {"charges": "0/-1", "above_valence_band_eV": null, "below_conduction_band_eV": null}, {"charges": "-1/-2", "above_valence_band_eV": 2.13, "below_conduction_band_eV": 0.36}], "formation_energy_with_fermi_level_at_valence_band_top_eV": {"+4": 3.01, "+3": 3.44, "+2": 3.66, "+1": 4.02, "0": null, "-1": 5.38, "-2": 7.51}, "formation_energy_with_fermi_level_in_mid_gap_eV": null, "growth_for_these_energies": {"favours_the_defect": "most", "chemical_potentials_from_elements_at_0_K_eV": {"C": 0.0, "O": -2.93}, "in_equilibrium_with": ["the phases into which the crystal would decompose, in its place", "elemental C", "elemental Sn"]}, "unpaired_electrons": {"+4": 0, "+2": 0, "+1": 1, "0": 0, "-1": 1, "-2": 0}}, "structure": {"cell": {"a": 8.142, "b": 4.843, "c": 5.751, "beta": 94.85}, "sites": [["Sn", "2a", 0, 0, 0], ["Sn", "4e", 0.3263, 0.0018, 0.7091], ["O", "4e", 0.0965, 0.1975, 0.7245], ["O", "4e", 0.2313, 0.6802, 0.5028]], "relaxed_in": "r²SCAN+rVV10", "starting_structure": "a calculated one from the Materials Cloud three-dimensional crystals database, as copied in the data set Massive Atomic Diversity"}, "ground_state": {"method": "r²SCAN+rVV10", "program": "our DFT code", "energy_above_hull_meV_per_atom": 25, "magnetic_order": "none"}, "notes_on_the_results": {"notes": ["Charges from +4 to −2 were calculated, in a supercell of 56 atoms whose images lie 9.7 Å apart. There, at one mean-value k-point, away from Γ, VASP relaxed 95 defect structures with PBEsol, and then, with r²SCAN+rVV10, the best at each charge that the defect held. A relaxation stops, often at its first step in the second functional, once it is predicted to gain under 4 meV more in the first or 8 meV in the second, and that gain is counted. One that runs out of steps may have up to 50 meV left. The size correction (after Kumagai and Oba) uses a static permittivity of 10.6 to 11.9 by axis. Each of two sites of O had its own search through the charges. The numbers here are for the site O2, on which the defect costs least in r²SCAN+rVV10, to within 0.05 eV, at a charge of +1.", "Aligned by the mean electrostatic potential, HSE06's valence-band top lies 0.27 eV below r²SCAN+rVV10's, and its conduction-band bottom 0.15 eV above r²SCAN+rVV10's, whose gap is 2.07 eV with the supercell's settings. These values leave out spin–orbit coupling, which hardly changes the ground state's gap. Unless it is said below, a deep level stays put while those edges move, so its depth changes by that edge's shift.", "The formation energies and levels are from single points in our DFT code with r²SCAN+rVV10, at the same k-point, on the structures that VASP relaxed: the perfect cell's and the defect's at charges of +4, +3, +2, +1, 0, −1 and −2, and also as the trapped hole distorts it. The elements' energies are our DFT code's too, as the chemical potentials are. The structures, the spins, the orbitals that decide which states count, the changes in the larger supercell and the relaxation that follows a capture are VASP's. So are r²SCAN's own gap and band edges above. Any other structure's energy is VASP's, plus the two codes' difference at the nearest of those charges.", "With r²SCAN+rVV10, VASP also relaxed the states that are stable or nearly so in a larger supercell, of 112 atoms whose images lie 12.7 Å apart, and corrected them likewise. That changed their energies by +0.21 eV at +4, +0.29 eV at +3, +0.18 eV at +2, +0.08 eV at +1, +0.04 eV at 0, +0.01 eV at −1, +0.07 eV at −1 with the hole trapped and 0.00 eV at −2. The results include those changes, while the structures, the relaxation that follows a capture and any other state's energy are the first cell's. Counting from the valence-band top, the first cell alone gave (+4/+2) at 0.34 eV; (+2/+1) at 0.46 eV; (+1/−1) at 0.72 eV; (−1/−2) at 2.13 eV. Not all of that is settled. A still larger cell might move (+2/+1) by up to as much again, either way.", "The level (+4/+2) takes more than one electron at once (negative U), and there the charge +3 lies 0.11 eV higher.", "At a charge of −2, it has 3 Sn at 2.08 to 2.13 Å, where O had 3 Sn at 2.07 to 2.11 Å, and lies 0.5 Å off the site. At a charge of −1, with one unpaired electron and 73% of the atoms' spin on one C, it has 3 Sn at 2.13 to 2.17 Å, where O had 3 Sn at 2.07 to 2.11 Å. At a charge of +1, with one unpaired electron and 67% of the atoms' spin on one C, one Sn and one O, it has 1 O at 1.37 Å and 2 Sn at 2.22 to 2.26 Å, where O had 3 Sn at 2.07 to 2.11 Å (of which 1 Sn is now 2.27 Å away), and lies 0.6 Å off the site, and one O atom has moved 1.0 Å towards the defect's site. At a charge of +2, it has 1 O at 1.26 Å and 1 Sn at 2.18 Å, where O had 3 Sn at 2.07 to 2.11 Å (of which 2 Sn are now 2.48 Å away), and lies 0.8 Å off the site, and one O atom has moved 1.6 Å off its site. At a charge of +4, it has 1 O at 1.17 Å, where O had 3 Sn at 2.07 to 2.11 Å (of which 3 Sn are now 2.63 to 3.59 Å away), and lies 1.6 Å off the site, and one Sn atom has moved 1.2 Å away from the defect's site.", "These energies put the crystal 25 meV per atom above its competing phases of other formulas, which is within the functional's error, so it is taken as level with them, which narrows the chemical potentials' range or fixes them.", "The following capture's numbers are only for information, and aren't settled, since the energy of one of its two charges isn't. At a charge of +1 the defect can capture an electron from the conduction-band bottom, which frees 1.59 eV. The atoms then move, by 2.2 amu^½ Å in mass-weighted distance, and give 0.52 eV to phonons, so the emission peaks at 1.07 eV. Of that relaxation, 0.17 eV is the correction for the cell's size, mostly for the ions' polarisation beyond it. The motion and its forces are only those within the cell. By the forces that set off that motion, the phonons' mean energy is 79 meV, and so the Huang–Rhys factor is 6.5. That makes the band 0.48 eV wide at half its height in the cold, and 0.50 eV at 300 K. The two states' parabolas cross 0.56 eV up, which is the classical barrier to capture without light. Any error in HSE06's gap passes into these energies. This capture is at the level (+1/0), 0.90 eV above the valence-band top and 1.59 eV below the conduction-band bottom. That isn't among the levels above, since the state at a charge of 0 misses being stable by 0.22 eV where it comes nearest. In that state, it has 1 O at 1.46 Å and 3 Sn at 2.20 Å, where O had 3 Sn at 2.07 to 2.11 Å, and lies 0.6 Å off the site, and one O atom has moved 1.0 Å towards the defect's site.", "The levels on the other site are only for information, and are from r²SCAN+rVV10's energies in the first supercell, counted from HSE06's valence-band top. On O1 it costs 0.16 eV more in mid-gap, and has (+4/+3) at 0.08 eV; (+3/+2) at 0.22 eV; (+2/−1) at 0.73 eV; (−1/−2) at 1.84 eV.", "The closed shell at a charge of 0 came out unstable beside a stable open one, from whose structure it wasn't started. So a lower form or spin of it may have been missed, and its energy and levels aren't settled. That charge may be the lowest in mid-gap, so the energy there isn't settled.", "These numbers aren't settled, and are only for information. The charges that came out stable are +4, +2, +1, −1 and −2. With the Fermi level at the valence-band top, the formation energy came out at 4.92 eV at a charge of 0. Counted from the valence-band top, the runs put the level (+1/−1) at 0.68 eV. In mid-gap the formation energy came out at 4.14 eV.", "The size correction reaches 2.3 eV in the first supercell, so the energy at a charge of +4 is less sure. Only the nearest neighbours are listed, so longer bonds may be left out. An element's sites are numbered in the order in which the structure lists them. HSE06 often makes so wide a gap too narrow, by a few tenths of an eV or, in the widest, by over 2 eV, so levels may lie further from one edge or both than is given, and one just inside the true gap may be missed. The edges' error also passes into the formation energies of charged states, and of those with a shallow or localised carrier."]}, "run_times": {"this_property": ["Our DFT code, r²SCAN single point, 2 runs (14 atoms): 6 s (48 k-points) and 15 s (160 k-points) on 4 vCPUs.", "Our DFT code, r²SCAN single point with band energies, 4 runs (14 atoms): from 7 s (48 k-points, bands at 24 k-points) to 20 s (48 k-points, bands at 97 k-points) on 4 vCPUs, summing to 46 s.", "Our DFT code, HSE06 single point with band energies (14 atoms, 48 k-points, bands at 7 k-points): 1.8 min on 16 vCPUs (AMD EPYC).", "Our DFT code, r²SCAN DFPT Γ-point phonons, permittivity and Born charges with their ground state (14 atoms, 72 k-points, further k-points of its own for the field's response): 45 s on 16 vCPUs (AMD EPYC).", "pydefect, finite-size charge corrections, 114 runs: 2 to 6 s each on 4 vCPUs, summing to 5.7 min.", "Our DFT code, r²SCAN+rVV10 single point, 9 runs (56 atoms, 1 k-point): from 20 s to 54 s (spin-polarised, charged cell) on 4 vCPUs (Intel Xeon), summing to 4.9 min.", "Our DFT code, r²SCAN+rVV10 single point with band energies, 2 runs (14 atoms, 80 k-points): 33 s (bands at 4 k-points) and 35 s (bands at 14 k-points) on 4 vCPUs (Intel Xeon).", "Its runs, timed or not, include those on the perfect crystal, and any on an element, but not those behind its hull of competing phases."]}}